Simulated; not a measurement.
{"formula": "PbCuVO4(OH)", "space_group": "Pnma", "property": "electric field gradients and quadrupole couplings", "method": {"name": "r²SCAN+U (U = 3 eV on Cu and 1 eV on V)", "program": "dft", "known_error": "In our tests on 74 crystals, none a known magnet or with a U, 83 quadrupole couplings lay typically 10% from the measured ones, but small ones can be far off, and in four salts with nearly degenerate d orbitals Fe's Mössbauer splittings were mostly 1.6 to 3 times too large."}, "notes": ["The gradients are for atoms at rest. Vzz is the tensor's principal value of largest size. A coupling is the size of eQVzz/h, for the isotope's tabulated quadrupole moment Q (Stone, IAEA, INDC(NDS)-0833, 2021). A site's number counts its element's sites in the structure's order.", "Spin–orbit coupling is left out, which can move the gradients at and beside Pb. In our tests it moved some heavy elements' by next to nothing, and Bi's in Bi₂Se₃ by over half.", "We haven't compared a gradient at Pb with measurement, so the known error doesn't cover it.", "The gradients are those of the magnetic state, whose order, uneven filling of the orbitals or slight distortion can give a site a gradient or an asymmetry that the structure's symmetry forbids. Where it makes a site's atoms differ, the largest is given. An NQR line leaves out the hyperfine field of that order, which would split it.", "Our tests had no ²H. Where water or a CH₃, NH₃ or NH₄ group turns, a measured coupling is an average, and can be far smaller.", "The remaining notes are on the crystal's structure and ground state.", "In our tests on ten oxides and oxychlorides of divalent Cu, the gap in r²SCAN with a U missed measured ones by 0.4 eV on average, and was from 1.0 too narrow to 0.4 too wide.", "r²SCAN+U can choose the wrong magnetic order, or give one to a crystal that really has none.", "Where Cu is beyond divalent, the gap and the moments can be false: r²SCAN with a U gave both to LaCuO₃, whose films are paramagnetic metals (Wang et al., arXiv:2504.07369, 2025)."], "caution": "Some of these results are doubtful; see the notes after them.", "structure": {"cell": {"a": 7.717, "b": 6.043, "c": 9.233}, "sites": [["Pb", "4c", 0.1374, 0.25, 0.3304], ["Cu", "4a", 0, 0, 0], ["V", "4c", 0.1177, 0.25, 0.6979], ["O", "4c", 0.1391, 0.25, 0.0628], ["O", "4c", 0.2908, 0.25, 0.5853], ["O", "4c", 0.4444, 0.25, 0.9119], ["O", "8d", 0.1141, 0.0058, 0.8019], ["H", "4c", 0.2491, 0.25, 1.0088]], "relaxed_in": "r²SCAN+U (U = 3 eV on Cu and 1 eV on V)", "starting_structure": "a measured one from the Crystallography Open Database"}, "values": {"sites": {"Pb": {"Vzz_1e21_V_per_m2": 14.8, "asymmetry": 0.31}, "Cu": {"Vzz_1e21_V_per_m2": -17.4, "asymmetry": 0.45, "Vzz_axis": "at 88° to its shortest bond (to O)", "isotope": "63Cu", "quadrupole_coupling_size_MHz": 92.6, "highest_NQR_line_MHz": 47.8}, "V": {"Vzz_1e21_V_per_m2": 0.59, "asymmetry": 0.38, "isotope": "51V", "quadrupole_coupling_size_MHz": 0.739, "highest_NQR_line_MHz": 0.156}, "O1": {"Vzz_1e21_V_per_m2": 7.88, "asymmetry": 0.46, "isotope": "17O", "quadrupole_coupling_size_MHz": 4.88, "highest_NQR_line_MHz": 1.41}, "O2": {"Vzz_1e21_V_per_m2": 1.96, "asymmetry": 0.66, "isotope": "17O", "quadrupole_coupling_size_MHz": 1.21, "highest_NQR_line_MHz": 0.339}, "O3": {"Vzz_1e21_V_per_m2": -1.33, "asymmetry": 0.91, "isotope": "17O", "quadrupole_coupling_size_MHz": 0.824, "highest_NQR_line_MHz": 0.221}, "O4": {"Vzz_1e21_V_per_m2": -3.34, "asymmetry": 0.83, "isotope": "17O", "quadrupole_coupling_size_MHz": 2.07, "highest_NQR_line_MHz": 0.563}, "H": {"Vzz_1e21_V_per_m2": 3.29, "asymmetry": 0.01, "isotope": "2H", "quadrupole_coupling_size_MHz": 0.227, "highest_NQR_line_MHz": 0.171}}}, "ground_state": {"method": "r²SCAN+U", "program": "dft", "energy_above_hull_meV_per_atom": 0, "magnetic_order": "antiferromagnetic"}, "notes_on_the_results": {"notes": ["By Löwdin's projections, Cu's d orbitals hold 9.24 electrons, and dxy + dx²−y² − (dxz + dyz)/2 − dz² is −0.64, with z along the axis of Vzz. These counts move charge from anions to cations, so they compare only between sites with like neighbours, and to about 0.03 electron. A positive imbalance makes Vzz more positive, but uneven p orbitals, which aren't counted, often outweigh it.", "Where the asymmetry is near 1, Vzz's sign and axis say little.", "The remaining notes are on the crystal's structure and ground state.", "The electrons with a U may settle in several states, and this is the lowest that a search found in this cell."]}, "run_times": {"this_property": ["r²SCAN+U single point with electric field gradients (36 atoms, 90 k-points, spin-polarised): 63 s on 16 vCPUs (AMD EPYC).", "r²SCAN+U single point (36 atoms, 90 k-points, spin-polarised): 85 s on 16 vCPUs (AMD EPYC).", "Together these used 39 vCPU-minutes."]}}